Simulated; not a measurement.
{"formula": "La3CuSnSe7", "space_group": "P6_3", "property": "surface energy and band edges", "of": {"face": "(1 0 -1 2)", "terminations": ["Se, with La at 0.14 Å beneath it as cut", "Sn, with Se at 0.25 Å, La at 0.45 Å and 2 Se at 0.62 Å beneath it as cut"]}, "method": {"name": "r²SCAN+rVV10 on a slab", "program": "dft"}, "notes": ["The cut breaks 11.4 La–Se (3.07 to 3.45 Å) and 1.0 Sn–Se (2.49 Å) bonds per nm², for the two new faces together.", "The slab's two sides differ, so its energy and stress are their means, and any pair of numbers is in the order of the terminations.", "The slab is bare and stoichiometric. A learned potential (PET-OMat) chose its cut.", "The values leave out spin–orbit coupling.", "The remaining notes are on the crystal's structure and ground state.", "r²SCAN+rVV10 puts Cu's and Ag's filled d levels too high, so such a compound's gap is typically 0.6 to 1.1 eV too narrow, and can close."], "caution": "Some of these results are doubtful; see the notes after them.", "values": {"mean_surface_energy_J_per_m2": null, "ionisation_energy_eV": null, "electron_affinity_eV": null}, "structure": {"cell": {"a": 10.719, "c": 6.313}, "sites": [["La", "6c", 0.1372, 0.3561, 0], ["Cu", "2a", 0, 0, 0.4624], ["Sn", "2b", "1/3", "2/3", 0.5805], ["Se", "2b", "1/3", "2/3", 0.1865], ["Se", "6c", 0.0858, 0.5702, 0.7452], ["Se", "6c", 0.099, 0.2532, 0.475]], "relaxed_in": "r²SCAN+rVV10", "starting_structure": "a calculated one from the Materials Project", "slab": {"atoms": 144, "thickness_A": 17.9, "surface_cell": {"a": 10.72, "b": 19.61, "gamma": 90.0}}}, "ground_state": {"method": "r²SCAN+rVV10", "program": "dft", "energy_above_hull_meV_per_atom": 0, "magnetic_order": "none"}, "notes_on_the_results": {"notes": ["As cut, the slab has an electric field inside, from a polar cut or from charge that passes between its sides, and it wasn't relaxed. Another termination of this face needn't have one. Such a field tilts a slab's levels, and makes its energy depend on its thickness. So its figures are unreliable, and none is given as a value."], "on_the_method": {"known_error": "None applies, since it gives no value."}}, "run_times": {"this_property": ["The learned potential PET-OMat, first guess at the structure, which DFT may not use (24 atoms): 9 s on 4 vCPUs (AMD EPYC).", "The learned potential PET-OMat, screening and relaxations of candidate slabs, 4 runs (at most 128 atoms): from 1.7 min (1 face) to 11 min (14 faces) on 16 vCPUs, summing to 16 min.", "r²SCAN+rVV10 relaxation in a fixed cell, 11 runs (cell with vacuum): from 39 s (48 atoms, 4 k-points, 5 steps) to 13 min (144 atoms, 6 k-points, 8 steps) on 16 vCPUs (AMD EPYC), summing to 39 min.", "r²SCAN+rVV10 single point, 31 runs: from 20 s (48 atoms, 4 k-points, cell with vacuum) to 6.2 min (72 atoms, 30 k-points, cell with vacuum) on 16 vCPUs (AMD EPYC), summing to 68 min.", "r²SCAN+rVV10 single point, 3 runs (24 atoms): from 23 s (16 k-points) to 50 s (20 k-points) on 4 vCPUs (AMD EPYC), summing to 1.9 min.", "r²SCAN+rVV10 single point, 3 runs (144 atoms, 18 k-points, cell with vacuum): 6.4 to 16 min each on 32 vCPUs, summing to 35 min.", "r²SCAN+rVV10 single point with band energies, 4 runs (cell with vacuum): from 2.4 min (72 atoms, 8 k-points, bands at 14 k-points) to 14 min (144 atoms, 6 k-points, bands at 10 k-points) on 16 vCPUs (AMD EPYC), summing to 32 min.", "r²SCAN+rVV10 single point with band energies, 2 runs (24 atoms, bands at 1 k-point): 24 s (16 k-points) and 41 s (36 k-points) on 4 vCPUs (AMD EPYC).", "HSE06 single point with band energies (24 atoms, 36 k-points, bands at 3 k-points): 91 s on 32 vCPUs (AMD EPYC).", "HSE06 single point, 4 runs (cell with vacuum): from 2.1 min (48 atoms, 4 k-points) to 8.4 min (96 atoms, 2 k-points) on 16 vCPUs (AMD EPYC), summing to 16 min.", "Together these used 65 vCPU-hours.", "These runs were for 8 cuts of its faces together."]}}